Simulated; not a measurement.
{"formula": "C17H21NO", "space_group": "P-1", "property": "Bader charges", "method": {"name": "r²SCAN+rVV10, with Bader's analysis of the density", "program": "our DFT code", "known_error": "In our tests on over 100 crystals, our DFT code's and VASP's mean charges of an element differed by 0.01 e in the median, and by about 0.3 e at most, in perchlorates, where our DFT code's match a calculation with all the electrons."}, "notes": ["Sites are numbered by element in the order of the structure's list, and are given only where an element's atoms differ by 0.05 e or more.", "A Bader charge is not an oxidation state: in a salt it's usually smaller, and in an alloy it also counts how the atoms share the space.", "Our own script averages the atoms' charges, and gives any maximum of the density on a bond between two like atoms of a non-metal or metalloid to those atoms.", "The remaining notes are on the crystal's structure and ground state.", "In a crystal of molecules, the gap in r²SCAN+rVV10 was typically 35 to 45% narrower than by G₀W₀ in our tests."], "values": {"mean_charges_e": {"C": 0.11, "H": 0.03, "O": -1.24, "N": -1.29}, "charges_of_unlike_sites_e": {"C1": -0.01, "C2": -0.05, "C3": -0.03, "C4": 0.03, "C5": -0.02, "C6": -0.02, "C7": -0.01, "C8": -0.02, "C9": 0.02, "C10": 0.3, "C11": 0.0, "C12": -0.04, "C13": -0.02, "C14": 0.03, "C15": 0.31, "C16": 0.0, "C17": 1.49, "H1": 0.01, "H2": 0.01, "H3": 0.01, "H4": 0.04, "H5": 0.0, "H6": 0.06, "H7": 0.09, "H8": -0.01, "H9": 0.04, "H10": 0.08, "H11": 0.06, "H12": 0.01, "H13": 0.04, "H14": 0.02, "H15": 0.03, "H16": 0.02, "H17": 0.01, "H18": 0.06, "H19": 0.03, "H20": 0.0, "H21": 0.01}, "mean_basin_volumes_Å3": {"C": 8.7, "H": 6.5, "O": 17.2, "N": 10.9}}, "structure": {"cell": {"a": 6.413, "b": 6.515, "c": 15.511, "alpha": 95.41, "beta": 90.57, "gamma": 98.3}, "sites": [["C", "2i", 0.0523, 0.4004, 0.3886], ["C", "2i", 0.0942, 0.7283, 0.3248], ["C", "2i", 0.0991, 0.3297, 0.7175], ["C", "2i", 0.1109, 0.1814, 0.8651], ["C", "2i", 0.1333, 0.2531, 0.4451], ["C", "2i", 0.1439, 0.6576, 0.6539], ["C", "2i", 0.1728, 0.5943, 0.3781], ["C", "2i", 0.1906, 0.392, 0.9161], ["C", "2i", 0.2105, 0.2086, 0.7756], ["C", "2i", 0.2176, 0.5224, 0.7075], ["C", "2i", 0.2341, 0.0337, 0.9098], ["C", "2i", 0.24, 0.2956, 0.1871], ["C", "2i", 0.3803, 0.6614, 0.4251], ["C", "2i", 0.4238, 0.3811, 0.8979], ["C", "2i", 0.4237, 0.3521, 0.7986], ["C", "2i", 0.4531, 0.1693, 0.929], ["C", "2i", 0.438, 0.2864, 0.239], ["H", "2i", 0.0172, 0.1145, 0.4487], ["H", "2i", 0.0595, 0.865, 0.139], ["H", "2i", 0.1331, 0.5238, 0.8899], ["H", "2i", 0.1702, 0.326, 0.5109], ["H", "2i", 0.1549, 0.3947, 0.985], ["H", "2i", 0.1103, 0.2057, 0.2178], ["H", "2i", 0.1865, 0.8784, 0.3165], ["H", "2i", 0.1595, 0.9891, 0.9697], ["H", "2i", 0.2044, 0.4527, 0.1827], ["H", "2i", 0.237, 0.8055, 0.6447], ["H", "2i", 0.2352, 0.058, 0.7435], ["H", "2i", 0.2449, 0.8909, 0.8681], ["H", "2i", 0.278, 0.2026, 0.4193], ["H", "2i", 0.2532, 0.2212, 0.1215], ["H", "2i", 0.3582, 0.6908, 0.4949], ["H", "2i", 0.4621, 0.8044, 0.4022], ["H", "2i", 0.4204, 0.8972, 0.1053], ["H", "2i", 0.4407, 0.7168, 0.2262], ["H", "2i", 0.4836, 0.5418, 0.4171], ["H", "2i", 0.4944, 0.1867, 0.998], ["H", "2i", 0.4629, 0.4899, 0.0733], ["O", "2i", 0.4587, 0.1287, 0.2744], ["N", "2i", 0.4083, 0.5448, 0.7563]], "relaxed_in": "r²SCAN+rVV10", "starting_structure": "a measured one from the Crystallography Open Database"}, "ground_state": {"method": "r²SCAN+rVV10", "program": "our DFT code", "energy_above_hull_meV_per_atom": 106, "magnetic_order": "none"}, "notes_on_the_results": {"notes": ["The remaining notes are on the crystal's structure and ground state.", "Its volume ends 8% smaller than in the measured structure from which it began. The calculation leaves out thermal and zero-point expansion."]}, "run_times": {"this_property": ["Our DFT code, r²SCAN+rVV10 single point with Bader charges (80 atoms, 72 k-points): 46 s on 16 vCPUs (AMD EPYC)."]}}